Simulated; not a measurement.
{"formula": "K4AgBr6", "space_group": "P4/mnc", "property": "band gap", "method": {"name": "HSE06, without phonons or spin–orbit coupling", "program": "dft", "known_error": "We have no test on such magnets, and in our tests on 44 magnetic insulators of 3d metals HSE06 missed the measured gap by 0.7 eV on average."}, "notes": ["Whether the gap is direct is judged in the zone of the magnetic cell, which is twice as large as the crystal's primitive cell and folds its bands.", "The remaining notes are on the crystal's structure and ground state.", "r²SCAN+rVV10 can choose the wrong magnetic order, or give one to a crystal that really has none."], "structure": {"cell": {"a": 8.781, "c": 8.586}, "sites": [["K", "8g", 0.157, 0.657, 0.25], ["Ag", "2a", 0, 0, 0], ["Br", "4e", 0, 0, 0.303], ["Br", "8h", 0.1161, 0.3129, 0]], "relaxed_in": "r²SCAN+rVV10", "starting_structure": "a calculated one from the Alexandria database"}, "values": {"band_gap_eV": 0.83, "gap_type": "direct", "least_direct_gap_eV": 0.83, "sizes_of_the_largest_moments_within_atomic_spheres_μB": {"Ag": 0.27, "Br": 0.13}}, "ground_state": {"method": "r²SCAN+rVV10", "program": "dft", "energy_above_hull_meV_per_atom": 17, "band_gap_eV": 0.16, "magnetic_order": "antiferromagnetic"}, "run_times": {"this_property": ["HSE06 single point with band energies, 2 runs (44 atoms, 4 k-points, spin-polarised): 1.9 min (bands at 4 k-points) and 2.9 min (bands at 6 k-points) on 32 vCPUs.", "PBEsol+U single point (44 atoms, 2 k-points, spin-polarised): 12 s on 4 vCPUs (Intel Xeon).", "HSE06 single point (44 atoms, 4 k-points, spin-polarised): 57 s on 32 vCPUs (Intel Xeon).", "Together these used 3.1 vCPU-hours."]}}